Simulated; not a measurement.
{"formula": "Ba2Au3Zn2", "space_group": "Cmcm", "property": "electric field gradients and quadrupole couplings", "method": {"name": "r²SCAN", "program": "dft", "known_error": "These runs use's own PAW data, which differ from the ground state's."}, "notes": ["The gradients are for atoms at rest. Vzz is the tensor's principal value of largest size. A coupling is the size of eQVzz/h, for the isotope's tabulated quadrupole moment Q (Stone, IAEA, INDC(NDS)-0833, 2021). A site's number counts its element's sites in the structure's order.", "Spin–orbit coupling is left out, which can move the gradients at and beside Au. In our tests it moved some heavy elements' by next to nothing, and Bi's in Bi₂Se₃ by over half."], "caution": "Some of these results are doubtful; see the notes after them.", "values": {"sites": {"Ba1": {"Vzz_1e21_V_per_m2": -3.27, "asymmetry": 0.01, "isotope": "137Ba", "quadrupole_coupling_size_MHz": 18.6, "highest_NQR_line_MHz": 9.32}, "Ba2": {"Vzz_1e21_V_per_m2": -4.38, "asymmetry": 0.62, "isotope": "137Ba", "quadrupole_coupling_size_MHz": 25.0, "highest_NQR_line_MHz": 13.3}, "Au1": {"Vzz_1e21_V_per_m2": 27.1, "asymmetry": 0.1, "Vzz_axis": "along b", "isotope": "197Au", "quadrupole_coupling_size_MHz": 359, "highest_NQR_line_MHz": 180}, "Au2": {"Vzz_1e21_V_per_m2": 29.5, "asymmetry": 0.87, "Vzz_axis": "along a", "isotope": "197Au", "quadrupole_coupling_size_MHz": 390, "highest_NQR_line_MHz": 218}, "Zn": {"Vzz_1e21_V_per_m2": 3.65, "asymmetry": 0.63, "isotope": "67Zn", "quadrupole_coupling_size_MHz": 10.8, "highest_NQR_line_MHz": 3.03}}}, "structure": {"cell": {"a": 4.484, "b": 20.432, "c": 7.831}, "sites": [["Ba", "4c", 0, 0.054, 0.25], ["Ba", "4c", 0, 0.836, 0.25], ["Au", "4c", 0, 0.2164, 0.25], ["Au", "8f", 0, 0.4345, 0.0618], ["Zn", "8f", 0, 0.3149, 0.5761]], "relaxed_in": "r²SCAN", "starting_structure": "a calculated one from the Alexandria database"}, "ground_state": {"method": "r²SCAN", "program": "dft", "energy_above_hull_meV_per_atom": 25, "magnetic_order": "none"}, "notes_on_the_results": {"notes": ["By Löwdin's projections in the DFT code, Au1's d orbitals hold 9.75 electrons, and dxy + dx²−y² − (dxz + dyz)/2 − dz² is 0.00, with z along the axis of Vzz; Au2's d orbitals hold 9.73 electrons, and dxy + dx²−y² − (dxz + dyz)/2 − dz² is 0.00, with z along the axis of Vzz. These counts move charge from anions to cations, so they compare only between sites with like neighbours, and to about 0.03 electron. A positive imbalance makes Vzz more positive, but uneven p orbitals, which aren't counted, often outweigh it.", "The gradient at Au1 and Au2 is less sure than the known error says. Those of linear gold(I) were 11 to 38% too small, and those of square-planar gold(III) up to 1.9 mm/s off, most of all where the measured one is near zero.", "At Ba1, Ba2 and Zn, a coarser mesh of k-points may change the gradient by up to a quarter, or by 0.04 × 10²¹ V/m² where it is small.", "Where the asymmetry is near 1, Vzz's sign and axis say little."]}, "run_times": {"this_property": ["r²SCAN single point with electric field gradients (14 atoms, 600 k-points): 3.4 min on 4 vCPUs (Intel Xeon).", "r²SCAN single point with electric field gradients on a coarser k-mesh as a check (14 atoms, 288 k-points): 47 s on 4 vCPUs (Intel Xeon).", "r²SCAN single point (14 atoms, 288 k-points): 34 s on 16 vCPUs (Intel Xeon).", "Together these used 26 vCPU-minutes."]}}